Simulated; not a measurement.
{"material": "Y₅Sn₃ on SiGe(001)", "family": "metallic compounds on silicon and germanium", "design": {"semiconductor": "SiGe", "face": "(001)", "contact": "Y5Sn3"}, "name": "Y₅Sn₃ on SiGe(001)", "semiconductor": "SiGe", "semiconductor_face": "(001)", "contact": "Y5Sn3", "contact_structure": "relaxed from COD 1527516", "contact_space_group": "P6_3/mcm", "spin": "none, so any magnetic order is left out", "terminating_element": null, "segregated_element": null, "method": "Periodic cells of alternating semiconductor and contact, each with two interfaces and its own orientation of the contact, which takes the strain. The learned potential PET-MAD chose each cell's endings and arrangement. Our DFT code then relaxed all but the semiconductor's middle in r²SCAN (PAW, 480 eV). A barrier joins r²SCAN's Fermi level to the bulk's HSE06 band edges through the electrostatic potential in that middle, with spin–orbit coupling in the valence edge. It and the interface energy are means of the cell's two interfaces. The interface energy is against the bulk semiconductor and the strained contact, whose strain energy is the learned potential's, at the chemical potentials given, which are in the middle of any range that is left free, and against the pure element for any added atoms. That with no reservoir has each cell at the potentials that favour it least, of those that the two crystals allow. A relaxation has settled once its forces are under 0.12 eV/Å and the next step promises under 0.03 eV, or once they are under 0.35 eV/Å and two steps have gained under 0.03 eV.", "check_against_measurements": {"summary": "This method failed its comparison with measurements on such contacts. Against published barriers of 12 compound contacts on Si and Ge, half of them sputtered nitrides and most with one reading, it was 0.30 eV off (root mean square). The difference between two contacts was 0.36 eV off, which is worse than the 0.26 eV of predicting none, and had the right sign in only 7 of 18 pairs that differ by 0.2 eV or more. Three of the nitrides, including the worst miss, had an amorphous layer at the interface, which the calculation lacks, but it fails without them too. SiGe and interface energies are unchecked. So these values are this method's, and aren't known to be a real contact's.", "properties": {}}, "notes": ["every interface is clean and at 0 K; the search lets the outer 3 to 4 Å of each crystal mix, which for a reactive metal can take up most or all of the contact, as that may be only 11 Å thick", "the search is short and can miss the lowest arrangement, and the barriers have no image lowering or band bending", "the k-mesh is shifted to leave out the zone's centre, so states at a band's very edge aren't sampled; a negative barrier means that the Fermi level lies in the band, and its size is rough", "VASP supplied the band edges' small steps from the k-mesh to the true extrema, and the spin–orbit shift", "SiGe is an ordered crystal, which stands for the alloy with equal parts"], "caution": "Some of these results are doubtful; see the notes after them.", "electron_barrier_eV": 0.48, "hole_barrier_eV": 0.55, "hse06_band_gap_eV": 1.03, "interface_energy_J_per_m2": -0.23, "interface_energy_with_no_reservoir_J_per_m2": 0.23, "values_are": "means over the cells", "cells_without_a_result": 0, "barrier_standard_error_eV": 0.21, "barrier_standard_error_is": "from the difference between a cell's two interfaces", "chemical_potentials_against_the_elements_eV": {"Si": 0.01, "Ge": 0.01, "Y": -0.75, "Sn": -1.26}, "cells": [{"contact_face": "(10-11)", "contact_strains_percent": [5.8, -4.4], "area_angstrom2": 92.2, "formula": "Ge61Si54Sn12Y27", "electron_barrier_eV": 0.48, "hole_barrier_eV": 0.55, "interface_energy_J_per_m2": -0.23, "rough_electron_barriers_at_the_semiconductors_upper_and_lower_faces_from_the_field_in_its_middle_eV": [0.27, 0.69], "k_mesh": [4, 4, 1], "largest_force_eV_per_angstrom": 0.108, "relaxation_settled": true, "thickest_mixed_layer_angstrom": 3.3, "contact_atoms": 39, "contact_atoms_over_3.6_angstrom_from_the_semiconductors": 12, "structure_from_the_learned_potential": {"lattice_angstrom": [[3.921, 7.841, 0.0], [-7.841, 7.841, 0.0], [-2.501, 5.508, 38.141]], "species": ["Sn", "Y", "Sn", "Y", "Sn", "Y", "Ge", "Ge", "Y", "Y", "Y", "Y", "Ge", "Ge", "Ge", "Ge", "Si", "Y", "Si", "Si", "Si", "Si", "Si", "Ge", "Ge", "Ge", "Ge", "Ge", "Ge", "Si", "Si", "Si", "Si", "Si", "Si", "Ge", "Ge", "Ge", "Ge", "Ge", "Ge", "Si", "Si", "Si", "Si", "Si", "Si", "Ge", "Ge", "Ge", "Ge", "Ge", "Ge", "Si", "Si", "Si", "Si", "Si", "Si", "Ge", "Ge", "Ge", "Ge", "Ge", "Ge", "Si", "Si", "Si", "Si", "Si", "Si", "Ge", "Ge", "Ge", "Ge", "Ge", "Ge", "Si", "Si", "Si", "Si", "Si", "Si", "Ge", "Ge", "Ge", "Ge", "Ge", "Ge", "Si", "Si", "Si", "Si", "Si", "Si", "Ge", "Ge", "Ge", "Ge", "Ge", "Ge", "Si", "Si", "Si", "Si", "Si", "Si", "Ge", "Ge", "Ge", "Ge", "Ge", "Ge", "Si", "Si", "Si", "Si", "Si", "Si", "Ge", "Ge", "Ge", "Ge", "Ge", "Ge", "Y", "Y", "Y", "Y", "Y", "Y", "Sn", "Sn", "Sn", "Y", "Ge", "Y", "Y", "Sn", "Y", "Y", "Sn", "Y", "Sn", "Y", "Y", "Sn", "Y", "Sn", "Y", "Y", "Sn", "Y", "Y"], "cartesian_positions_angstrom": [[-5.175, 7.844, -16.513], [-1.906, 8.189, -16.47], [1.725, 7.882, -16.292], [0.104, 5.216, -15.961], [-1.807, 11.157, -15.977], [-3.79, 13.643, -15.194], [-5.649, 11.446, -15.103], [-1.778, 3.496, -14.848], [-3.845, 5.56, -14.693], [0.201, 1.558, -14.558], [-3.839, 9.614, -13.922], [0.114, 9.7, -13.777], [-1.804, 7.355, -13.451], [-5.873, 7.553, -13.217], [-2.082, 11.88, -13.199], [2.136, 7.38, -13.162], [1.788, 4.836, -13.091], [-1.149, 4.463, -12.323], [-3.847, 7.621, -11.878], [-4.123, 11.935, -11.856], [-0.123, 11.857, -11.82], [0.054, 7.605, -11.787], [-7.721, 7.776, -11.677], [-0.032, 2.136, -10.685], [-4.003, 9.793, -10.567], [-0.036, 9.759, -10.504], [-3.865, 5.852, -10.277], [-3.853, 13.707, -10.266], [0.153, 5.768, -10.25], [-5.978, 9.828, -9.163], [-1.923, 1.962, -9.149], [-2.023, 9.796, -9.13], [-1.868, 5.885, -8.946], [-5.833, 5.879, -8.919], [2.045, 5.914, -8.885], [-5.898, 7.91, -7.654], [-1.954, 3.874, -7.643], [-1.994, 7.884, -7.637], [-5.864, 11.72, -7.636], [-1.948, 11.709, -7.632], [1.968, 7.922, -7.616], [0.003, 0.021, -6.237], [0.006, 3.905, -6.251], [-0.016, 7.86, -6.252], [-3.908, 3.902, -6.244], [-3.947, 7.86, -6.246], [-3.913, 11.744, -6.241], [0.0, 1.96, -4.852], [0.0, 5.881, -4.852], [0.0, 9.802, -4.852], [-3.921, 5.881, -4.852], [-3.921, 9.802, -4.852], [-3.921, 13.722, -4.852], [-1.96, 13.722, -3.465], [-5.881, 9.802, -3.465], [1.96, 5.881, -3.465], [1.96, 9.802, -3.465], [-1.96, 5.881, -3.465], [-1.96, 9.802, -3.465], [-5.881, 7.841, -2.079], [1.96, 3.921, -2.079], [1.96, 7.841, -2.079], [-1.96, 3.921, -2.079], [-1.96, 7.841, -2.079], [-1.96, 11.762, -2.079], [-3.921, 3.921, -0.693], [-3.921, 7.841, -0.693], [-3.921, 11.762, -0.693], [0.0, 0.0, -0.693], [0.0, 3.921, -0.693], [0.0, 7.841, -0.693], [-3.921, 5.881, 0.693], [-3.921, 9.802, 0.693], [-3.921, 13.722, 0.693], [0.0, 1.96, 0.693], [0.0, 5.881, 0.693], [0.0, 9.802, 0.693], [1.96, 9.802, 2.079], [-1.96, 5.881, 2.079], [-1.96, 9.802, 2.079], [-5.881, 5.881, 2.079], [-5.881, 9.802, 2.079], [1.96, 5.881, 2.079], [-1.96, 3.921, 3.465], [-1.96, 7.841, 3.465], [-1.96, 11.762, 3.465], [-5.881, 7.841, 3.465], [1.96, 3.921, 3.465], [1.96, 7.841, 3.465], [0.0, 0.0, 4.852], [0.0, 3.921, 4.852], [0.0, 7.841, 4.852], [-3.921, 3.921, 4.852], [-3.921, 7.841, 4.852], [-3.921, 11.762, 4.852], [0.02, 1.962, 6.242], [0.014, 5.876, 6.225], [-0.007, 9.81, 6.249], [-3.93, 5.882, 6.251], [-3.935, 9.797, 6.26], [-3.926, 13.715, 6.228], [-1.942, 1.972, 7.615], [-1.938, 5.871, 7.603], [1.965, 5.823, 7.628], [-1.991, 13.698, 7.635], [-1.974, 9.822, 7.651], [-5.89, 9.839, 7.69], [1.955, 7.813, 8.96], [-1.877, 3.932, 8.989], [-1.879, 7.827, 9.002], [-5.965, 7.828, 9.014], [-2.05, 11.765, 9.059], [1.952, 3.943, 9.132], [0.027, 11.671, 10.254], [-3.91, 7.737, 10.248], [3.791, 7.834, 10.48], [0.102, 7.771, 10.476], [-0.015, 4.06, 10.552], [-3.968, 11.874, 10.61], [-3.856, 5.746, 11.61], [0.034, 9.882, 11.776], [-0.115, 2.059, 11.864], [-4.007, 13.808, 12.095], [-4.059, 10.189, 12.302], [0.002, 5.858, 12.176], [-5.809, 7.924, 12.32], [-2.036, 7.977, 12.374], [-1.907, 11.89, 13.039], [1.879, 7.977, 13.153], [-2.0, 3.847, 13.364], [2.02, 4.344, 13.841], [-3.954, 6.294, 14.344], [0.346, 1.779, 14.672], [-0.579, 9.62, 14.862], [-3.797, 9.291, 14.944], [1.827, 6.584, 15.575], [-3.141, 14.616, 15.63], [-1.023, 6.784, 15.838], [-3.54, 11.794, 16.525], [-4.026, 4.246, 16.581], [1.804, 9.031, 16.88], [-0.781, 3.989, 16.943], [-6.024, 9.852, 17.466], [-4.176, 7.3, 17.513], [1.74, 5.585, 18.157], [-2.154, 9.504, 18.342], [3.753, 7.814, 19.03], [-2.264, 13.104, 19.037], [0.235, 11.126, 19.599], [-2.236, 6.058, 19.638], [-0.34, 3.029, 19.896], [-4.737, 11.188, 20.012], [0.707, 8.309, 20.601], [-5.268, 8.326, 20.782]]}, "structure_relaxed_in_r2scan": {"lattice_angstrom": [[3.921, 7.841, 0.0], [-7.841, 7.841, 0.0], [-2.483, 5.628, 38.235]], "species": ["Sn", "Y", "Sn", "Y", "Sn", "Y", "Ge", "Ge", "Y", "Y", "Y", "Y", "Ge", "Ge", "Ge", "Ge", "Si", "Y", "Si", "Si", "Si", "Si", "Si", "Ge", "Ge", "Ge", "Ge", "Ge", "Ge", "Si", "Si", "Si", "Si", "Si", "Si", "Ge", "Ge", "Ge", "Ge", "Ge", "Ge", "Si", "Si", "Si", "Si", "Si", "Si", "Ge", "Ge", "Ge", "Ge", "Ge", "Ge", "Si", "Si", "Si", "Si", "Si", "Si", "Ge", "Ge", "Ge", "Ge", "Ge", "Ge", "Si", "Si", "Si", "Si", "Si", "Si", "Ge", "Ge", "Ge", "Ge", "Ge", "Ge", "Si", "Si", "Si", "Si", "Si", "Si", "Ge", "Ge", "Ge", "Ge", "Ge", "Ge", "Si", "Si", "Si", "Si", "Si", "Si", "Ge", "Ge", "Ge", "Ge", "Ge", "Ge", "Si", "Si", "Si", "Si", "Si", "Si", "Ge", "Ge", "Ge", "Ge", "Ge", "Ge", "Si", "Si", "Si", "Si", "Si", "Si", "Ge", "Ge", "Ge", "Ge", "Ge", "Ge", "Y", "Y", "Y", "Y", "Y", "Y", "Sn", "Sn", "Sn", "Y", "Ge", "Y", "Y", "Sn", "Y", "Y", "Sn", "Y", "Sn", "Y", "Y", "Sn", "Y", "Sn", "Y", "Y", "Sn", "Y", "Y"], "cartesian_positions_angstrom": [[-5.186, 7.747, -16.542], [-1.791, 8.037, -16.38], [1.455, 7.758, -16.224], [0.138, 4.87, -16.472], [-1.832, 11.082, -15.939], [-3.814, 13.605, -15.226], [-5.679, 11.438, -15.072], [-1.772, 3.503, -14.91], [-3.861, 5.547, -14.649], [0.156, 1.489, -14.749], [-3.87, 9.636, -13.895], [0.151, 9.69, -13.748], [-1.891, 7.401, -13.332], [-5.922, 7.592, -13.187], [-2.033, 11.919, -13.161], [2.168, 7.36, -13.127], [1.898, 4.84, -13.055], [-1.009, 4.495, -12.424], [-3.887, 7.666, -11.8], [-4.06, 11.926, -11.788], [-0.022, 11.833, -11.796], [0.065, 7.621, -11.744], [-7.753, 7.819, -11.624], [-0.063, 2.179, -10.639], [-4.012, 9.806, -10.502], [-0.031, 9.751, -10.465], [-3.879, 5.844, -10.265], [-3.841, 13.728, -10.24], [0.129, 5.758, -10.235], [-6.007, 9.834, -9.131], [-1.929, 1.946, -9.108], [-2.016, 9.79, -9.1], [-1.878, 5.894, -8.935], [-5.829, 5.878, -8.89], [2.035, 5.898, -8.884], [-5.902, 7.912, -7.638], [-1.957, 3.879, -7.64], [-1.997, 7.877, -7.618], [-5.869, 11.719, -7.617], [-1.944, 11.709, -7.612], [1.963, 7.898, -7.606], [-0.003, 0.018, -6.229], [0.001, 3.906, -6.243], [-0.014, 7.856, -6.244], [-3.902, 3.904, -6.237], [-3.948, 7.863, -6.237], [-3.914, 11.746, -6.235], [0.0, 1.96, -4.852], [0.0, 5.881, -4.852], [0.0, 9.802, -4.852], [-3.921, 5.881, -4.852], [-3.921, 9.802, -4.852], [-3.921, 13.722, -4.852], [-1.96, 13.722, -3.465], [-5.881, 9.802, -3.465], [1.96, 5.881, -3.465], [1.96, 9.802, -3.465], [-1.96, 5.881, -3.465], [-1.96, 9.802, -3.465], [-5.881, 7.841, -2.079], [1.96, 3.921, -2.079], [1.96, 7.841, -2.079], [-1.96, 3.921, -2.079], [-1.96, 7.841, -2.079], [-1.96, 11.762, -2.079], [-3.921, 3.921, -0.693], [-3.921, 7.841, -0.693], [-3.921, 11.762, -0.693], [0.0, 0.0, -0.693], [0.0, 3.921, -0.693], [0.0, 7.841, -0.693], [-3.921, 5.881, 0.693], [-3.921, 9.802, 0.693], [-3.921, 13.722, 0.693], [0.0, 1.96, 0.693], [0.0, 5.881, 0.693], [0.0, 9.802, 0.693], [1.96, 9.802, 2.079], [-1.96, 5.881, 2.079], [-1.96, 9.802, 2.079], [-5.881, 5.881, 2.079], [-5.881, 9.802, 2.079], [1.96, 5.881, 2.079], [-1.96, 3.921, 3.465], [-1.96, 7.841, 3.465], [-1.96, 11.762, 3.465], [-5.881, 7.841, 3.465], [1.96, 3.921, 3.465], [1.96, 7.841, 3.465], [0.0, 0.0, 4.852], [0.0, 3.921, 4.852], [0.0, 7.841, 4.852], [-3.921, 3.921, 4.852], [-3.921, 7.841, 4.852], [-3.921, 11.762, 4.852], [0.019, 1.958, 6.238], [0.017, 5.879, 6.218], [-0.001, 9.808, 6.239], [-3.928, 5.886, 6.248], [-3.933, 9.793, 6.252], [-3.926, 13.717, 6.225], [-1.943, 1.98, 7.606], [-1.931, 5.876, 7.59], [1.966, 5.839, 7.619], [-1.99, 13.696, 7.629], [-1.964, 9.814, 7.63], [-5.888, 9.831, 7.671], [1.951, 7.827, 8.952], [-1.881, 3.939, 8.97], [-1.875, 7.829, 8.979], [-5.944, 7.824, 8.992], [-2.026, 11.753, 9.032], [1.966, 3.941, 9.099], [0.034, 11.654, 10.24], [-3.899, 7.713, 10.224], [3.808, 7.832, 10.439], [0.099, 7.795, 10.461], [-0.006, 4.012, 10.498], [-3.954, 11.836, 10.552], [-3.831, 5.742, 11.597], [0.045, 9.887, 11.779], [-0.223, 2.043, 11.833], [-4.018, 13.774, 12.021], [-4.114, 10.243, 12.323], [-0.012, 5.844, 12.092], [-5.796, 7.928, 12.286], [-2.071, 8.017, 12.346], [-1.908, 11.904, 13.01], [1.895, 7.946, 13.124], [-2.018, 3.783, 13.408], [2.031, 4.362, 13.872], [-3.972, 6.324, 14.33], [0.369, 1.791, 14.621], [-0.58, 9.632, 14.857], [-3.782, 9.332, 14.941], [1.791, 6.593, 15.604], [-3.16, 14.684, 15.716], [-1.056, 6.814, 15.88], [-3.55, 11.838, 16.544], [-4.04, 4.266, 16.56], [1.807, 9.081, 16.892], [-0.875, 4.07, 17.088], [-6.067, 9.89, 17.472], [-4.214, 7.318, 17.498], [1.622, 5.682, 18.256], [-2.08, 9.473, 18.272], [3.731, 7.831, 19.116], [-2.262, 13.109, 19.063], [0.272, 11.125, 19.533], [-2.265, 6.114, 19.724], [-0.348, 3.052, 19.96], [-4.795, 11.247, 19.957], [0.679, 8.352, 20.686], [-5.319, 8.357, 20.862]]}}], "notes_on_the_results": {"notes": ["in its cell the two crystals have mixed, so the interface isn't abrupt: the barrier there is that of the mixed layer found, and not of the contact's own crystal and face, and the interface energy includes the heat of that reaction, as far as this thin cell and short search let it go", "the search could add or remove atoms at the chemical potentials given, as if from a reservoir, and the interface energy includes what that gained; had the two crystals been their only source, with pure elements left over, the same cells would give 0.23 J/m², or less if those elements reacted in turn"]}, "run_times": ["structure search with the learned potential PET-MAD (154 atoms): 442 s on 16 vCPUs (Intel Xeon).", "r²SCAN relaxation in our DFT code (154 atoms): 401 s on 16 vCPUs (Intel Xeon).", "r²SCAN single point in our DFT code (154 atoms): 347 s on 60 vCPUs (AMD EPYC)."]}